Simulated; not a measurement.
{"subject": "Segregation of Cl in place of N to the (10-12) twin boundary of TaN (WC type)", "series": ["Guests in place of N at the (10-12) twin boundary of TaN (WC type), in which the guest changes", "Cl in place of N at the grain boundaries of TaN (WC type), in which the boundary changes"], "method": "Plane-wave PAW r²SCAN, at a cutoff of 510 eV, with no spin–orbit coupling, zero-point energy or entropy. The periodic cell has 176 sites and one guest for every 0.69 nm² of the boundary, 8.3 Å from its images. Its size is fixed, and its second boundary, whose atoms are held, is 14.3 Å away. The learned potential PET-MAD proposed forms at the boundary from 39 starts. r²SCAN relaxed 4 of those forms, mostly the likeliest to be lowest. The perfect crystal, in a cell of 128 sites, was searched likewise. Throughout, the perfect crystal included, the guest replaces one N atom. It may prefer another sort of site, which isn't compared here. A guest beside a vacancy wasn't tried, and a large one may lie lower there. Relaxations ran to 0.015 eV/Å, looser than the program's default, on 5 k-points with a Gaussian smearing of 0.25 eV. Each energy is a single point on 29 k-points, at a smearing of 0.15 eV, with a search for lower electronic states, extrapolated to no smearing. In those the program solves a few k-points and interpolates to the rest, which isn't its default, and the search's trials take a coarser mesh. The other cells' meshes are about as dense. The other methods are such single points on r²SCAN's lowest structures, scaled to their own volume of TaN: PBEsol (480 eV, lengths × 0.9954) and RPBE (480 eV, lengths × 1.0098). Neighbours are an element's atoms up to 1.25 times as far as its nearest. A segregation energy is a form's energy less that of the guest's lowest form in the perfect crystal, so a negative one means that the boundary binds it. The perfect crystal's lowest form was also relaxed in r²SCAN in a cell of 432 sites. That changes its lowest energy by -0.21 eV in r²SCAN, and the segregation energies count from there. PBEsol and RPBE take r²SCAN's change. Whether the guest would dissolve or precipitate isn't tested.", "known_errors": "In our tests on 6 cases in conducting compounds, twice the area moved the lowest segregation energy by 0.03 eV on average (3% of the mean size, and at most 0.05 eV), and the change in the work of separation by 0.02 eV on average (2% of the mean size, and at most 0.03 eV). Harder searches on other potentials found a form over 0.05 eV lower, in the bulk or at the boundary, in 1 of 20 random cases, and on the faces in 1 of 20. The wider cells were of NiAl, RuAl and TiN, the searches were in those, ZrN and TaN, and neither had a silicide or an antisite. ", "lab_check": "Too few measurements could be compared to pass or fail our segregation energies in conducting compounds. Against the only one, a loosely measured free energy in NiAl, r²SCAN bound the guest too strongly, by 438% of the measured size.", "clean_boundary": {"method": "r²SCAN", "crystal": "WC type", "disorientation_deg": 82.25, "energy_J_m2": 1.331, "excess_volume_A": 0.49, "work_of_separation_J_m2": 5.27, "roomiest_hole_radius_A": 2.19, "roomiest_hole_radius_in_the_bulk_A": 1.84, "repeat_in_coincidence_cells": 1, "found_by": "A search of 13,492 trials on interatomic potentials, ranked by the learned PET-MAD, varied the grains' slide, the boundary's number of atoms and its repeat, at the crystal's composition. r²SCAN relaxed the lowest candidates, and this is the lowest of those that ended soundly, or the simplest that ties with it."}, "in_the_perfect_crystal": [{"form": "in place of N", "r²SCAN": {"site_without_the_guest": {"neighbours": "6 Ta at a mean 2.23 Å and 8 N at a mean 2.92 Å", "Voronoi_volume_A3": 10.8}, "guest_to_neighbours_A": {"Ta": [2.34, 2.34, 2.34, 2.34, 2.34, 2.34], "N": [2.91, 2.91, 2.95, 2.95, 2.95, 2.95, 2.95, 2.95]}, "guest_Voronoi_volume_A3": 12.0, "largest_move_of_the_host_A": 0.11, "guest_Bader_charge_e": -1.05}}], "at_the_boundary": [{"form": "in place of N, 2.8 Å from the plane (the roomiest site)", "such_places_per_nm2": 5.82, "r²SCAN": {"site_without_the_guest": {"neighbours": "5 Ta at a mean 2.20 Å and 9 N at a mean 2.96 Å", "Voronoi_volume_A3": 11.7}, "guest_to_neighbours_A": {"Ta": [2.36, 2.39, 2.39, 2.42, 2.42], "N": [2.82, 2.82, 2.92, 2.92, 2.95, 2.95, 3.01, 3.06, 3.06]}, "guest_Voronoi_volume_A3": 13.2, "largest_move_of_the_host_A": 0.2, "guest_Bader_charge_e": -0.86, "segregation_energy_eV": -2.67}}, {"form": "in place of N, 0.2 Å from the plane", "such_places_per_nm2": 5.82, "r²SCAN": {"site_without_the_guest": {"neighbours": "5 Ta at a mean 2.20 Å and 8 N at a mean 2.90 Å", "Voronoi_volume_A3": 11.2}, "guest_to_neighbours_A": {"Ta": [2.32, 2.43, 2.43, 2.51, 2.51], "N": [2.59, 2.77, 2.77, 2.89, 2.89, 2.97, 2.97]}, "guest_Voronoi_volume_A3": 13.4, "largest_move_of_the_host_A": 0.38, "guest_Bader_charge_e": -0.84, "segregation_energy_eV": -2.58}}, {"form": "in place of N, 2.8 Å from the plane", "such_places_per_nm2": 5.82, "r²SCAN": {"site_without_the_guest": {"neighbours": "6 Ta at a mean 2.25 Å and 8 N at a mean 2.94 Å", "Voronoi_volume_A3": 11.0}, "guest_to_neighbours_A": {"Ta": [2.34, 2.38, 2.38, 2.4, 2.43, 2.43], "N": [2.87, 2.87, 2.93, 2.93, 2.97, 2.97, 2.99, 3.13]}, "guest_Voronoi_volume_A3": 12.7, "largest_move_of_the_host_A": 0.2, "guest_Bader_charge_e": -1.02, "segregation_energy_eV": -0.96}}, {"form": "off its site, 0.6 Å from the plane, with one N site (the tightest) left empty 1.8 Å away", "such_places_per_nm2": 5.82, "r²SCAN": {"site_without_the_guest": {"neighbours": "5 Ta at a mean 2.12 Å and 7 N at a mean 2.81 Å", "Voronoi_volume_A3": 10.3}, "guest_off_that_site_A": 1.81, "guest_to_neighbours_A": {"Ta": [2.35, 2.36, 2.36, 2.43], "N": [2.7, 2.7, 3.22, 3.22]}, "guest_Voronoi_volume_A3": 15.8, "largest_move_of_the_host_A": 1.18, "guest_Bader_charge_e": -1.06, "segregation_energy_eV": 0.0}}], "lowest_form": {"segregation_energy_eV": {"r²SCAN": -2.67, "PBEsol": -2.36, "RPBE": -2.39}, "agreement": "The methods agree on the sign. In r²SCAN, PBEsol and RPBE the boundary binds the guest. They span 0.31 eV, or 12% of the largest."}, "cohesion": {"method": "The cell is parted at the weakest cut that was found for the clean boundary (others may be as weak) by 13 Å of vacuum, with a dipole correction, and relaxed. The change in the work of separation is the guest's energy on the faces less that in its lowest form at the boundary (Rice and Wang's measure), so a positive one strengthens it and a negative one embrittles it. This is ideal brittle parting, with no plasticity, and it matters only as far as the guest gathers there. r²SCAN relaxed 3 of the potential's forms on the faces.", "lab_check": "Too few measurements could be compared to pass or fail our changes to cohesion in conducting compounds. r²SCAN had the right sign for 0 of 2 guests that mechanical tests find to strengthen NiAl's boundaries, or for 2 of 2 with the guest left where the cut finds it. No other compound was checked.", "doubts": ["Some of these results are doubtful; see the notes after them."], "with_the_guest_in_its_lowest_form_on_or_just_under_either_face": {"form": "1.2 Å beyond the outermost plane of a face that ends in N, with one N site left empty 2.0 Å away", "r²SCAN": {"site_without_the_guest": {"neighbours": "3 Ta at a mean 2.05 Å"}, "guest_off_that_site_A": 2.01, "guest_to_neighbours_A": {"Ta": [2.46, 2.46], "N": [3.25, 3.25, 3.5, 3.5, 3.74]}, "largest_move_of_the_host_A": 0.1, "guest_Bader_charge_e": -0.62, "change_in_work_function_eV": -0.21, "segregation_energy_eV": -6.88}, "change_in_work_of_separation_eV_per_guest": {"r²SCAN": -4.22, "PBEsol": -4.09, "RPBE": -4.2}, "at_this_coverage": {"r²SCAN": {"J_m2": -0.98, "percent_of_the_clean_work": -18.7}}, "agreement": "The methods agree on the sign. In r²SCAN, PBEsol and RPBE it lowers the work of separation of the boundary. They span 0.13 eV, or 3% of the largest."}, "with_the_guest_left_where_that_cut_finds_it": "That cut misses the guest, which stays 1.9 Å under a face.", "notes_on_the_results": {"doubts": ["In r²SCAN, PBEsol and RPBE, on the faces, the cell without the guest is magnetic, and the guest can change its moments."]}}, "structure": {"about": "The lowest form at the boundary, relaxed in r²SCAN, in Å, from the guest outwards. The boundary is normal to z.", "cell": [[5.873, 5.847, 0.0], [-5.873, 5.847, 0.0], [0.0, 0.0, 28.58]], "atoms": "Cl 0.00 0.00 0.00; Ta 0.00 2.28 0.60; Ta 1.61 -1.54 -0.86; Ta -1.61 -1.54 -0.86; Ta 1.53 -0.11 1.88; Ta -1.53 -0.11 1.88; N 1.49 -0.05 -2.39; N -1.49 -0.05 -2.39; N -1.46 2.34 -0.95; N 1.46 2.34 -0.95; N -2.94 -0.07 0.26; N 2.94 -0.07 0.26; N 0.00 1.36 2.69; Ta 0.00 1.82 -2.42; N -1.49 -2.26 1.43; N 1.49 -2.26 1.43; Ta 2.92 2.13 0.59; Ta -2.92 2.13 0.59; Ta 0.00 -1.02 -3.58; Ta 0.00 -3.71 0.58; Ta 0.00 -2.30 3.09; N 1.48 -3.59 -0.95; N -1.48 -3.59 -0.95; Ta 2.92 1.69 -2.38; Ta -2.92 1.69 -2.38; N -1.47 3.60 1.47; N 1.47 3.60 1.47; N -2.94 1.35 2.69; N 2.94 1.35 2.69; N -1.47 -0.86 3.94; N 1.47 -0.86 3.94; N 0.00 1.12 -4.32; Ta -4.42 -1.41 -0.78; Ta 4.42 -1.41 -0.78; Ta 0.00 3.54 3.12; Ta 4.41 -0.09 1.83; Ta -4.41 -0.09 1.83; Ta 2.97 -1.03 -3.60; Ta -2.97 -1.03 -3.60; Ta -1.46 1.33 4.36; Ta 1.46 1.33 4.36; Ta 0.00 -4.18 -2.37; Ta -2.94 -2.31 3.11; Ta 2.94 -2.31 3.11; N -4.41 -0.04 -2.37; N 4.41 -0.04 -2.37; N 0.00 -4.48 2.68; N 2.94 1.11 -4.33; N -2.94 1.11 -4.33; N -1.47 -1.12 -5.32; N 1.47 -1.12 -5.32; Ta 0.00 -0.89 5.61; Ta 1.47 2.54 -4.92; Ta -1.48 2.54 -4.92; N 0.00 5.80 0.27; N 0.00 2.77 5.20; N -4.40 -0.85 3.95; N 4.41 -0.85 3.95; Ta 0.00 4.80 -3.61; N 0.00 -3.07 5.19; Ta 1.46 -3.30 -4.90; Ta -1.46 -3.30 -4.90; Ta 0.00 0.31 -6.20; Ta -4.41 1.33 4.35; Ta 4.41 1.33 4.35; Ta -2.94 -0.89 5.61; Ta 2.94 -0.89 5.61; N 0.00 -4.74 -4.33; N -2.94 2.77 5.20; N 2.94 2.77 5.20; N -1.47 0.56 6.44; N 1.47 0.56 6.44; Ta 2.94 0.31 -6.21; Ta -2.94 0.31 -6.21; N -4.41 -1.13 -5.34; N 4.41 -1.13 -5.34; N 0.00 2.51 -6.61; N 0.00 -3.34 -6.60; Ta 0.00 4.96 5.61; Ta -1.47 2.75 6.87; Ta 1.47 2.75 6.87; N -2.94 2.51 -6.61; N 2.94 2.51 -6.61; Ta -1.47 -3.10 6.87; Ta 1.47 -3.10 6.87; Ta -1.47 -1.90 -7.44; Ta 1.47 -1.90 -7.44; N -4.40 0.56 6.44; N 4.41 0.56 6.44; N 0.00 -1.66 7.70; N -1.47 0.29 -7.86; N 1.47 0.29 -7.86; Ta 0.00 0.53 8.11; Ta 0.00 -5.54 -6.21; N -2.94 -1.66 7.70; N 2.94 -1.66 7.70; Ta -1.47 3.95 -7.44; Ta 1.47 3.95 -7.44; Ta -2.94 0.53 8.11; Ta 2.94 0.53 8.11; N 0.00 4.19 7.70; Ta 0.00 1.74 -8.70; N -4.40 0.29 -7.86; N 4.40 0.29 -7.86; N 0.00 -1.92 -9.11; N 1.47 1.97 8.98; N -1.47 1.97 8.98; Ta -2.94 1.74 -8.70; Ta 2.94 1.74 -8.70; Ta 0.00 -4.11 -8.70; Ta -1.47 -1.71 9.40; Ta 1.47 -1.71 9.40; Ta 0.00 -5.31 8.11; N -2.94 -1.92 -9.11; N 2.94 -1.92 -9.11; N -1.47 -3.88 8.98; N 1.47 -3.88 8.98; N 0.00 3.92 -9.11; N 0.00 -0.27 9.98; Ta -1.47 -0.47 -9.95; Ta 1.47 -0.47 -9.95; Ta -1.47 4.14 9.40; Ta 1.47 4.14 9.40; N -2.94 -0.27 9.98; N 2.94 -0.27 9.98; N -1.47 1.71 -10.37; N 1.47 1.71 -10.37; Ta 0.00 1.87 10.72; Ta -4.40 -0.47 -9.96; Ta 4.40 -0.47 -9.96; N -1.47 -4.14 -10.37; N 1.47 -4.14 -10.37; Ta -2.94 1.87 10.72; Ta 2.94 1.87 10.72; Ta 0.00 -3.98 10.72; N 0.00 5.57 9.98; Ta 0.00 -2.68 -11.20; N 0.00 -0.50 -11.62; Ta 0.00 3.16 -11.20; Ta -2.94 -2.68 -11.20; Ta 2.94 -2.68 -11.20; Ta 0.00 -0.86 11.94; N -2.94 -0.50 -11.62; N 2.94 -0.50 -11.62; N -1.47 0.89 11.93; N 1.47 0.89 11.93; Ta -2.94 -0.86 11.94; Ta 2.94 -0.86 11.94; Ta -1.47 0.95 -12.48; Ta 1.47 0.95 -12.48; N -4.40 0.89 11.93; N 4.40 0.89 11.93; N 0.00 5.34 -11.62; Ta 0.00 4.98 11.94; N -1.47 -2.73 -12.85; N 1.47 -2.73 -12.85; Ta -4.40 0.95 -12.48; Ta 4.41 0.95 -12.48; N 1.47 3.12 -12.85; N -1.47 3.12 -12.85; N -1.47 -1.46 13.34; N 1.47 -1.46 13.34; Ta 0.00 -1.28 -13.71; Ta -1.47 2.28 13.52; Ta 1.47 2.29 13.52; Ta -1.47 -3.56 13.52; Ta 1.47 -3.56 13.52; N 0.00 0.92 -14.03; Ta -2.94 -1.28 -13.71; Ta 2.94 -1.28 -13.71; N -1.47 4.38 13.34; N 1.47 4.38 13.34; N -2.94 0.92 -14.03; N 2.94 0.92 -14.03; Ta 0.00 4.56 -13.71; N 0.00 -4.93 -14.03"}, "run_times": ["relaxations with the learned potential PET-MAD, which propose the guest's sites, 3 runs (128 to 176 atoms): 84 to 235 s each on 16 vCPUs (AMD EPYC, Intel Xeon).", "r²SCAN relaxation, 4 runs (128 to 176 atoms): 194 to 558 s each on 8 vCPUs (AMD EPYC, Intel Xeon).", "r²SCAN single point, with a search for lower electronic states, in the DFT code (128 atoms): 44 s on one H200.", "r²SCAN single point, with a search for lower electronic states, in the DFT code, 3 runs (128 to 176 atoms): 491 to 1,567 s each on 16 vCPUs (AMD EPYC, Intel Xeon).", "PBEsol stresses of the perfect crystal, for its lattice, in the DFT code (2 atoms): 7 s on 16 vCPUs (AMD EPYC).", "PBEsol single point, with a search for lower electronic states, in the DFT code (128 atoms): 897 s on 16 vCPUs (Intel Xeon).", "PBEsol single point, with a search for lower electronic states, in the DFT code (128 atoms): 30 s on one H200.", "RPBE stresses of the perfect crystal, for its lattice, in the DFT code (2 atoms): 10 s on 16 vCPUs (AMD EPYC).", "RPBE single point, with a search for lower electronic states, in the DFT code (128 atoms): 273 s on 16 vCPUs (AMD EPYC).", "RPBE single point, with a search for lower electronic states, in the DFT code (128 atoms): 25 s on one H200.", "r²SCAN relaxation, in which at least one calculation stopped for want of memory, 6 runs: 867 to 2,179 s each on 8 vCPUs (AMD EPYC, Intel Xeon).", "r²SCAN relaxation, 5 runs (176 atoms): 371 to 3,008 s each on 16 vCPUs (AMD EPYC, Intel Xeon).", "r²SCAN relaxation, 7 runs (176 to 432 atoms): 17 to 100 s each on one H100.", "r²SCAN single point, with a search for lower electronic states, in the DFT code, 10 runs (128 to 432 atoms): 42 to 193 s each on one H100.", "PBEsol single point, with a search for lower electronic states, in the DFT code, 5 runs (176 atoms): 36 to 196 s each on one H100.", "RPBE single point, with a search for lower electronic states, in the DFT code, 5 runs (176 atoms): 35 to 152 s each on one H100."]}